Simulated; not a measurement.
{"formula": "Y4RhPd3", "space_group": "Pmm2", "property": "surface energy and work function", "of": {"face": "(0 1 0)", "terminations": ["Y2Pd2, with Y2RhPd at 2.25 Å beneath it as cut", "Y2RhPd, with Y2Pd2 at 2.25 Å beneath it as cut"]}, "method": {"name": "r²SCAN on a slab", "program": "dft", "known_error": "In our r²SCAN tests, work functions were 0.2 eV too low on average and up to 0.7 (37 faces of 16 crystals), and five elements' mean surface energies within 21% of measurement; compounds' are untested."}, "notes": ["The surface stress is rough: in our test on one face of a metal, it went from 0.8 to 1.9 N/m with the mesh and the thickness.", "The slab's two sides differ, so its energy and stress are their means, and any pair of numbers is in the order of the terminations.", "The slab is bare and stoichiometric. A learned potential (PET-OMat) chose its cut and starting positions, from which r²SCAN relaxed it, with its middle held. A reconstruction may have been missed, and no other thickness was tried."], "structure": {"cell": {"a": 3.719, "b": 4.504, "c": 10.491}, "sites": [["Y", "1a", 0, 0, 0], ["Y", "1b", 0, 0.5, 0.2819], ["Y", "1c", 0.5, 0, 0.5136], ["Y", "1d", 0.5, 0.5, 0.7818], ["Rh", "1a", 0, 0, 0.7348], ["Pd", "1b", 0, 0.5, 0.5586], ["Pd", "1c", 0.5, 0, 0.2296], ["Pd", "1d", 0.5, 0.5, 0.0615]], "relaxed_in": "r²SCAN", "starting_structure": "a calculated one from the Alexandria database", "slab": {"atoms": 24, "thickness_A": 13.5, "surface_cell": {"a": 3.72, "b": 10.49, "gamma": 90.0}}}, "values": {"mean_surface_energy_J_per_m2": 1.33, "work_function_eV": [3.41, 3.41], "mean_tensile_surface_stress_averaged_over_directions_N_per_m": 0.8, "outer_atoms_move_out_from_slab_middle_A": [{"Y": {"least": -0.22, "greatest": -0.11}, "Pd": -0.08}, {"Y": -0.07, "Rh": -0.19, "Pd": -0.06}]}, "ground_state": {"method": "r²SCAN", "program": "dft", "energy_above_hull_meV_per_atom": 11, "magnetic_order": "none"}, "notes_on_the_results": {"notes": ["The cut breaks 15.4 Y–Pd (2.96 to 2.99 Å), 5.1 Y–Rh (2.96 Å), 2.6 Pd–Pd (2.86 Å), 2.6 Rh–Pd (2.91 Å) and 2.6 Y–Y (3.60 Å) bonds per nm², for the two new faces together."]}, "run_times": {"this_property": ["The learned potential PET-OMat, first guess at the structure, which DFT may not use (8 atoms): 10 s on 4 vCPUs (Intel Xeon).", "The learned potential PET-OMat, screening and relaxations of candidate slabs, 3 runs (at most 112 atoms): from 27 s (1 face) to 2.4 min (13 faces) on 16 vCPUs (Intel Xeon), summing to 3.6 min.", "r²SCAN relaxation in a fixed cell, 4 runs (cell with vacuum): from 42 s (16 atoms, 80 k-points, 4 steps) to 2.5 min (48 atoms, 20 k-points, 5 steps) on 16 vCPUs, summing to 5.9 min.", "r²SCAN single point, 8 runs: from 29 s (8 atoms, 1,260 k-points) to 4.3 min (48 atoms, 45 k-points, cell with vacuum) on 16 vCPUs (Intel Xeon), summing to 11 min.", "Together these used 5.4 vCPU-hours.", "These runs were for 4 cuts of its faces together."]}}